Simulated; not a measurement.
{"formula": "Cr5Ta3N4", "space_group": "P4mm", "property": "electric field gradients and quadrupole couplings", "method": {"name": "r²SCAN", "program": "dft", "known_error": "In our tests on 74 crystals, none a known magnet or with a U, 83 quadrupole couplings lay typically 10% from the measured ones, but small ones can be far off, and in four salts with nearly degenerate d orbitals Fe's Mössbauer splittings were mostly 1.6 to 3 times too large."}, "notes": ["The gradients are for atoms at rest. Vzz is the tensor's principal value of largest size. A coupling is the size of eQVzz/h, for the isotope's tabulated quadrupole moment Q (Stone, IAEA, INDC(NDS)-0833, 2021). A site's number counts its element's sites in the structure's order.", "Spin–orbit coupling is left out, which can move the gradients at and beside Ta. In our tests it moved some heavy elements' by next to nothing, and Bi's in Bi₂Se₃ by over half.", "The gradients are those of the magnetic state, whose order, uneven filling of the orbitals or slight distortion can give a site a gradient or an asymmetry that the structure's symmetry forbids. Where it makes a site's atoms differ, the largest is given. An NQR line leaves out the hyperfine field of that order, which would split it.", "The remaining notes are on the crystal's structure and ground state.", "r²SCAN can give a metal moments that are too large, or that the real one lacks, and can choose the wrong order.", "r²SCAN puts the magnetic metals Cr, Fe and Co too low in energy beside many of their compounds, so this crystal's energy above the hull may be too high."], "caution": "The crystal's structure or ground state is in some doubt; see the notes after the results.", "values": {"sites": {"Cr1": {"Vzz_1e21_V_per_m2": 1.09, "asymmetry": 0.0, "isotope": "53Cr", "quadrupole_coupling_size_MHz": 3.94, "highest_NQR_line_MHz": 1.97}, "Cr2": {"Vzz_1e21_V_per_m2": 1.49, "asymmetry": 0.0, "isotope": "53Cr", "quadrupole_coupling_size_MHz": 5.4, "highest_NQR_line_MHz": 2.7}, "Cr3": {"Vzz_1e21_V_per_m2": -0.47, "asymmetry": 0.0, "isotope": "53Cr", "quadrupole_coupling_size_MHz": 1.69, "highest_NQR_line_MHz": 0.847}, "Cr4": {"Vzz_1e21_V_per_m2": -4.24, "asymmetry": 0.0, "isotope": "53Cr", "quadrupole_coupling_size_MHz": 15.4, "highest_NQR_line_MHz": 7.68}, "Cr5": {"Vzz_1e21_V_per_m2": 0.07, "asymmetry": 0.0, "isotope": "53Cr", "quadrupole_coupling_size_MHz": 0.263, "highest_NQR_line_MHz": 0.132}, "Ta1": {"Vzz_1e21_V_per_m2": 17.2, "asymmetry": 0.0, "isotope": "181Ta", "quadrupole_coupling_size_MHz": 1322, "highest_NQR_line_MHz": 283}, "Ta2": {"Vzz_1e21_V_per_m2": 7.89, "asymmetry": 0.0, "isotope": "181Ta", "quadrupole_coupling_size_MHz": 605, "highest_NQR_line_MHz": 130}, "Ta3": {"Vzz_1e21_V_per_m2": 17.8, "asymmetry": 0.0, "isotope": "181Ta", "quadrupole_coupling_size_MHz": 1367, "highest_NQR_line_MHz": 293}, "N1": {"Vzz_1e21_V_per_m2": 1.56, "asymmetry": 0.0, "Vzz_axis": "along c (towards a neighbouring Cr)", "isotope": "14N", "quadrupole_coupling_size_MHz": 0.77, "highest_NQR_line_MHz": 0.577}, "N2": {"Vzz_1e21_V_per_m2": 1.34, "asymmetry": 0.0, "Vzz_axis": "along c (along its bonds to Cr and Ta)", "isotope": "14N", "quadrupole_coupling_size_MHz": 0.661, "highest_NQR_line_MHz": 0.496}, "N3": {"Vzz_1e21_V_per_m2": -1.01, "asymmetry": 0.0, "Vzz_axis": "along c (towards a neighbouring Cr)", "isotope": "14N", "quadrupole_coupling_size_MHz": 0.499, "highest_NQR_line_MHz": 0.374}, "N4": {"Vzz_1e21_V_per_m2": 1.27, "asymmetry": 0.0, "Vzz_axis": "along c (along its bonds to Cr and Ta)", "isotope": "14N", "quadrupole_coupling_size_MHz": 0.626, "highest_NQR_line_MHz": 0.469}}}, "structure": {"cell": {"a": 2.997, "c": 14.641}, "sites": [["Cr", "1a", 0, 0, 0], ["Cr", "1a", 0, 0, 0.2088], ["Cr", "1a", 0, 0, 0.4938], ["Cr", "1b", 0.5, 0.5, 0.0894], ["Cr", "1b", 0.5, 0.5, 0.5822], ["Ta", "1a", 0, 0, 0.7], ["Ta", "1b", 0.5, 0.5, 0.3722], ["Ta", "1b", 0.5, 0.5, 0.8811], ["N", "1a", 0, 0, 0.3532], ["N", "1a", 0, 0, 0.8578], ["N", "1b", 0.5, 0.5, 0.2213], ["N", "1b", 0.5, 0.5, 0.7244]], "relaxed_in": "r²SCAN", "starting_structure": "a calculated one from the Materials Project"}, "ground_state": {"method": "r²SCAN", "program": "dft", "energy_above_hull_meV_per_atom": 69, "magnetic_order": "ferrimagnetic", "kind_of_order_is_decided_in_this_method": false}, "notes_on_the_results": {"notes": ["By Löwdin's projections, N1's p orbital along the axis of Vzz holds 1.40 electrons, and the two across it 1.43 each on average; N2's p orbital along the axis of Vzz holds 1.41 electrons, and the two across it 1.43 each on average; N4's p orbital along the axis of Vzz holds 1.41 electrons, and the two across it 1.43 each on average. These counts move charge from anions to cations, so they compare only between sites with like neighbours, and to about 0.03 electron. In our tests an imbalance of under 0.2 electron followed the gradient poorly.", "At Cr1, Cr2, Cr3, Cr4, Cr5, Ta1, Ta2 and Ta3, a coarser mesh of k-points may change the gradient by up to a quarter, or by 0.04 × 10²¹ V/m² where it is small.", "The remaining notes are on the crystal's structure and ground state.", "The magnetic order is undecided, since the lowest states are too close to rank with confidence."]}, "run_times": {"this_property": ["r²SCAN single point with electric field gradients, 2 runs (12 atoms, spin-polarised): 56 s (676 k-points) and 1.9 min (1,350 k-points) on 16 vCPUs (AMD EPYC).", "r²SCAN single point (12 atoms, 676 k-points, spin-polarised): 71 s on 16 vCPUs (AMD EPYC).", "Together these used 63 vCPU-minutes."]}}